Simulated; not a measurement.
{"series": "Fluorite oxides with 4 Te on cation sites, in a cell of 32 formula units, stress-free", "what_changes": "the host", "about": "These values are gathered from the members' own records, and the series may have further members that aren't given here. A pair of members is compared in the methods that have both. The methods disagree on it if two put it in opposite orders, each by more than any stated margin, and it's otherwise too close to tell if one is within that margin. Signs are counted likewise. A percentage is null where the mean size is within the margin. Agreement between methods doesn't show that they're right.", "quantities": [{"quantity": "the monoclinic (P2₁/c) phase's energy over the polar phase's, in meV per formula unit"}, {"quantity": "the tetragonal (P4₂/nmc) phase's energy over the polar phase's, in meV per formula unit"}, {"quantity": "the polar phase's gap, in eV", "methods_and_checks": ["DFT, from structures that the learned potential PET-MAD proposed. Each semilocal functional has its own relaxations, and any other method is a single point on those of r²SCAN+rVV10. The gap counts a defect's level. The nearest checks against measurements follow. The HSE06 gap, against a film of Hf0.5Zr0.5O2: 6% too high on 1 value (mark 10%). This met our marks."], "members": [{"member": "Hf0.5Zr0.5O2", "PBEsol": 3.04, "LDA": 2.99}, {"member": "HfO2", "PBEsol": 3.29, "LDA": 3.25}, {"member": "ZrO2", "PBEsol": 2.97, "LDA": 2.94}], "agreement": {"margin": 0.03, "all methods": {"on_each_member's_sign": {"agree": 3, "disagree": 0}, "on_each_pair's_order": {"agree": 3, "disagree": 0}}}}, {"quantity": "the barrier to uniform reversal by the tetragonal structure, in meV per formula unit"}, {"quantity": "the barrier to uniform reversal across the cation planes, in meV per formula unit"}, {"quantity": "the barrier on the lowest free path found, in meV per formula unit"}, {"quantity": "the polarisation that reverses by the tetragonal structure, in μC/cm²", "methods_and_checks": ["DFT, from structures that the learned potential PET-MAD proposed. Each semilocal functional has its own relaxations, and any other method is a single point on those of r²SCAN+rVV10. The nearest checks against measurements follow, for r²SCAN+rVV10. The polarisation by the tetragonal route, against spontaneous ones inferred from Y-doped HfO2 films: 12% off on 3 values (mark 20%). This met our marks. That polarisation, against √3 times the remanent one of (111) HfO2 films with Ce, Y or Zr: 2.1 times as large on 5 values (mark 20%); the changes are 46% off; 2 of 2 go the right way. This missed our marks. A remanent value counts only the part of a film that is polar and switches."], "members": [{"member": "Hf0.5Zr0.5O2", "PBEsol": 45.2, "LDA": 47.3}, {"member": "HfO2", "PBEsol": 44.9, "LDA": 47.2}, {"member": "ZrO2", "PBEsol": 45.3, "LDA": 47.1}], "agreement": {"margin": 0.3, "all methods": {"on_each_member's_sign": {"agree": 3, "disagree": 0}, "on_each_pair's_order": {"agree": 0, "disagree": 0, "too_close_to_tell": 3}}}}, {"quantity": "the polarisation that reverses across the cation planes, in μC/cm²", "methods_and_checks": ["DFT, from structures that the learned potential PET-MAD proposed. Each semilocal functional has its own relaxations, and any other method is a single point on those of r²SCAN+rVV10. The nearest checks against measurements follow, for r²SCAN+rVV10. The polarisation by the tetragonal route, against spontaneous ones inferred from Y-doped HfO2 films: 12% off on 3 values (mark 20%). This met our marks. That polarisation, against √3 times the remanent one of (111) HfO2 films with Ce, Y or Zr: 2.1 times as large on 5 values (mark 20%); the changes are 46% off; 2 of 2 go the right way. This missed our marks. A remanent value counts only the part of a film that is polar and switches."], "members": [{"member": "Hf0.5Zr0.5O2", "PBEsol": 74.2, "LDA": 74.1}, {"member": "HfO2", "PBEsol": 75.0, "LDA": 74.8}, {"member": "ZrO2", "PBEsol": 73.4, "LDA": 73.5}], "agreement": {"margin": 0.3, "all methods": {"on_each_member's_sign": {"agree": 3, "disagree": 0}, "on_each_pair's_order": {"agree": 3, "disagree": 0}}}}]}